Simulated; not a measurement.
{"formula": "MnTiS3", "space_group": "R-3", "property": "dielectric response", "method": {"name": "r²SCAN finite displacements for the vibrations and the Born charges, by forces and Berry phases, and HSE06 perturbation theory for the electronic permittivity, at 0 K, in its magnetic order", "program": "dft", "known_error": "In our tests of this method on magnetic insulators in which HSE06 gave a value, most of them with a U, the electronic permittivity was typically 5% from the measured one (12 crystals, whose mean errors reached 10%), and the static one typically 7% (15, many measured at room temperature, whose mean errors reached 21%)."}, "notes": ["Perturbation theory here doesn't take r²SCAN with spin, so the electronic permittivity is HSE06's, on the same structure.", "The indices and the reflectance, at normal incidence, hold well below the gap and above the vibrations, and the polarisability is by Clausius and Mossotti's relation. A single permittivity is a mean over directions, and the single index and the reflectance follow from the mean electronic permittivity. The principal indices are listed lowest first, and the birefringence is their spread.", "Tensors have x along a and y in the plane of a and b, and a Born tensor is that of the atom at its site's listed position, with a row for each direction of the field.", "The listed frequencies are harmonic, at Γ and transverse, with each degenerate set given once. Stability away from Γ wasn't calculated.", "The remaining notes are on the crystal's structure and ground state.", "r²SCAN can choose the wrong magnetic order, or give one to a crystal that really has none."], "caution": "Some of these results are doubtful; see the notes after them.", "structure": {"cell": {"a": 6.135, "c": 17.016}, "sites": [["Mn", "6c", 0, 0, 0.153], ["Ti", "6c", 0, 0, 0.3417], ["S", "18f", -0.0126, 0.3104, 0.7482]], "relaxed_in": "r²SCAN", "starting_structure": "a calculated one from the Alexandria database"}, "values": {"static_permittivity": 40.5, "electronic_permittivity": 12.0, "ionic_permittivity": 28.5, "refractive_index": 3.46, "principal_refractive_indices": [3.413, 3.482, 3.482], "birefringence": 0.069, "reflectance_below_the_gap": 0.304, "electronic_polarisability_Å3_per_formula_unit": 17.3, "static_permittivity_tensor": [[44.4, 0, 0], [0, 44.4, 0], [0, 0, 32.6]], "electronic_permittivity_tensor": [[12.1, 0, 0], [0, 12.1, 0], [0, 0, 11.6]], "born_charges_e": [{"site": "Mn", "mean": 3.08, "tensor": [[2.66, -0.16, 0], [0.16, 2.66, 0], [0, 0, 3.91]]}, {"site": "Ti", "mean": 6.58, "tensor": [[7.46, 0.17, 0], [-0.17, 7.46, 0], [0, 0, 4.82]]}, {"site": "S", "mean": -3.22, "tensor": [[-4.06, 0.81, -0.99], [0.81, -2.69, -0.66], [-1.15, -0.8, -2.91]]}], "infrared_active_frequencies_cm-1": [151, 152, 178, 219, 244, 287, 321, 335], "permittivity_that_each_adds": [4.89, 4.64, 8.02, 0.79, 7.79, 0.83, 1.44, 0.13], "other_optical_frequencies_cm-1": [107, 111, 127, 151, 213, 228, 248, 285, 338, 345], "highest_polar_longitudinal_frequency_cm-1": 403}, "ground_state": {"method": "r²SCAN", "program": "dft", "energy_above_hull_meV_per_atom": 37, "magnetic_order": "antiferromagnetic"}, "notes_on_the_results": {"notes": ["Of the 28.5 that the ions add to the mean permittivity, 8.02 comes from the vibration at 178 cm⁻¹ (kinetic energy 57% S, 30% Mn and 13% Ti), 7.79 from that at 244 cm⁻¹ (82% S and 16% Ti) and 4.89 from that at 151 cm⁻¹ (43% Ti, 36% Mn and 21% S). The polar vibrations' mean frequency, weighted by what each adds and taken over inverse squares, is 184 cm⁻¹.", "The lowest optical vibration's kinetic energy is 70% Mn and 21% Ti, and the highest one's 99% S.", "Where the gap without exact exchange is narrow or closed, as it is here, HSE06's electronic permittivity can be far off.", "The structure's symmetry forbids piezoelectricity.", "For comparison, the crystal was relaxed again and calculated wholly in PBEsol, with a U of 3.9 eV on Mn. Its volume there is 0.1% smaller. Its gap on the k-mesh is then 0.86 eV. That gives a mean electronic permittivity of 16.78 and a static one of 47.0, with the lowest vibration at 99 cm⁻¹. That relaxation, and any run in PBEsol with phonons or Berry phases, count in this record's times, but not in its values.", "The remaining notes are on the crystal's structure and ground state.", "Without a U, the gap in r²SCAN of a compound with moments on an open d shell can be several times too narrow."]}, "run_times": {"this_property": ["r²SCAN finite-difference Γ-point phonons with their ground state (10 atoms, 6×6×6 k-mesh, spin-polarised): 4.2 min on 16 vCPUs (AMD EPYC).", "r²SCAN single point with Berry-phase polarisation (10 atoms, 6×6×6 k-mesh, spin-polarised): 19 s on 4 vCPUs (AMD EPYC).", "r²SCAN single point with Berry-phase polarisation, 10 runs (10 atoms, 6×6×6 k-mesh, spin-polarised): 12 to 59 s each on 16 vCPUs, summing to 3.8 min.", "HSE06 single point (10 atoms, 50 k-points, spin-polarised): 79 s on 16 vCPUs (Intel Xeon).", "HSE06 DFPT permittivity and Born charges with their ground state (10 atoms, 50 k-points, further k-points of its own for the field's response, spin-polarised): 8.2 min on 32 vCPUs (Intel Xeon).", "PBEsol+U single point, 2 runs (10 atoms, spin-polarised): 6 s (4×4×4 k-mesh) and 38 s (6×6×6 k-mesh) on 4 vCPUs.", "PBEsol+U relaxation (10 atoms, 100 k-points, spin-polarised, 6 steps): 8 s on 16 vCPUs (AMD EPYC).", "PBEsol+U single point with band energies, 2 runs (10 atoms, 6×6×6 k-mesh, spin-polarised): 11 s (bands at 60 k-points) and 19 s (bands at 146 k-points) on 16 vCPUs (AMD EPYC).", "PBEsol+U single point with band energies, 2 runs (10 atoms, 6×6×6 k-mesh, spin-polarised): 19 s (bands at 45 k-points) and 36 s (bands at 30 k-points) on 4 vCPUs.", "PBEsol+U DFPT Γ-point phonons, permittivity and Born charges with their ground state (10 atoms, 5×5×5 k-mesh, further k-points of its own for the field's response, spin-polarised): 84 s on 16 vCPUs (AMD EPYC).", "Together these used 7.5 vCPU-hours."]}}